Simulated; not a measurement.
{"layers_of": "CN", "formula": "CN", "series": "Only the coverage changes.", "face": "θ-CuAl₂(001)", "about": "Part of a network of reactions for the thermal atomic layer deposition of CuAl2 on itself. The slab was cut from the crystal at rev-vdW-DF2's lattice (a = 6.044, c = 4.870 Å), and is 7.1 Å thick, with its lowest 55% of atoms held and Al outermost. In rev-vdW-DF2 it had the lowest surface energy of 29 endings of 9 low-index faces that aren't polar, each in its smallest cell, at chemical potentials midway between those of the film's equilibria with its two neighbouring solids. In rev-vdW-DF2's tests of this slab with Cl, CO and an adatom, a finer k-mesh than the energies' moved an energy of adsorption by up to 0.07 eV (5.8%), a wider cell (where the site was the same) by 0.02 eV (1.8%), and more held layers by 0.10 eV (8.0%), where the percentages are of those energies' mean size. The film is taken to be this form of the crystal, though it may grow in another, or be amorphous.", "method": "Plane-wave PAW DFT in our DFT code. rev-vdW-DF2 made the structures and vibrations, from starts that learned potentials proposed, and r²SCAN+rVV10, optB88-vdW and RPBE are single points on those structures. optB88-vdW is close kin to rev-vdW-DF2, so their agreement shows little. RPBE has no dispersion, so it binds large fragments too weakly, to the slab and to each other. A star marks what is adsorbed. Energies are electronic, with no zero-point energy unless they say so. PET-MAD ran with D3 dispersion. The slab is Al64Cu24, with its lowest 48 atoms held, in a cell of 1.46 nm² by 25 Å, with a dipole correction. Its k-mesh is 3×3 for structures and 3×3 for energies, which are extrapolated from a Gaussian smearing of 0.2 eV. Each energy had a search for lower electronic states. rev-vdW-DF2's also tested for a magnet, and the other methods have spin only where it found one. Each layer is the lowest that was found with every copy whole and touching the slab, and with no atom of the slab over about 1.8 Å from its site. It has to repeat with the cell, so an order that doesn't fit is missed. Copies may not come within bonding distance, of about 1.25 single bonds, except by metal, Si or B atoms, or as bare P. Nothing here tests a layer against breaking up, or against a compound of the film.", "known_errors": ["Against 9 binding energies of H, O and small molecules on Ru, Rh and Ir, derived from measurements, the mean absolute error was 0.33 eV (29% of the mean size) in rev-vdW-DF2, 0.49 (43%) in r²SCAN+rVV10, 0.33 (29%) in optB88-vdW and 0.29 (25%) in RPBE. In rev-vdW-DF2, all of them were too strong. RPBE's error is mostly that of NH₃ and two alkanes, which it binds too weakly or not at all. In rev-vdW-DF2, 7 differences between them of over 0.2 eV (0.61 on average) were 25% off, and 100% had the right sign. So rev-vdW-DF2 missed our pass mark (0.2 eV and 25%, with differences under 50% off and 85% right in sign). Trends between faces are barely tested. No measured case had a halogen, a precursor or a large ligand, or was on Mo or a compound.", "Against the 7 densest layers seen in vacuum on Ru and Rh, the mean absolute error was 0.10 of a layer (17% of the mean size) in rev-vdW-DF2, 0.14 (23%) in r²SCAN+rVV10, 0.10 (17%) in optB88-vdW and 0.08 (14%) in RPBE. Ours end where one more molecule binds by under 30 kT, partly at assumed temperatures, and Cl's and Br's were 56% and 31% too dense in rev-vdW-DF2, though slow sticking may limit the measured ones. Against 2 measured falls of binding with coverage on Ru, the mean absolute error was 0.18 eV (41% of the mean size) in rev-vdW-DF2, 0.15 (34%) in r²SCAN+rVV10, 0.18 (40%) in optB88-vdW and 0.07 (16%) in RPBE. So rev-vdW-DF2 met our pass mark (20% in the layers, and 0.2 eV and 50% in the falls). No measured case was of a large ligand, or on Mo or a compound.", "For 42 random fragments and faces, a search twice as long from another seed differed by 0.010 eV a copy on average over 216 counts (4% of their mean change with coverage), and 0.24 at worst, where no atom of the slab had moved by over 0.8 Å. Where one had, it was 0.037 eV a copy on average over 69 counts (11% of their mean change with coverage), and 0.23 at worst.", "In 54 random cases with no spin in the narrower cells, VASP's r²SCAN+rVV10 gave the changes in a copy's mean energy with coverage within 0.011 eV of this program's on average (2.4% of their mean size), and 0.05 eV at worst."], "search": "At each count the learned potential PET-MAD began 64 to 112 relaxations, of ordered and random arrangements and of changes to the lowest. Another learned potential also ranked the lowest, with short anneals. DFT relaxed up to 5 of each count, and a lower one may exist.", "reaction": "CH4(g) + NH3(g) → CN* + 3.5 H2(g)", "how_to_read": "A further copy's energy is the mean for those added since the row before. Structures have z from the clean slab's highest atom. Only the last listed copy vibrates, with everything else still, and it needn't be a typical one.", "clean_face_in_rev-vdW-DF2": {"sides_Å": [[12.09, 0.0], [0.0, 12.09]], "repeats_of_its_smallest_cell": 4, "work_function_eV": 4.06, "highest_atoms_Å": "Al 0.95 2.08 -2.29; Al 0.95 8.12 -2.29; Al 6.99 2.08 -2.29; Al 6.99 8.12 -2.29; Al 2.08 5.10 -2.29; Al 2.08 11.14 -2.29; Al 8.12 5.10 -2.29; Al 8.12 11.14 -2.29; Al 3.97 0.94 -2.29; Al 3.97 6.99 -2.29; Al 10.01 0.95 -2.29; Al 10.01 6.99 -2.29; Al 5.10 3.97 -2.29; Al 5.10 10.01 -2.29; Al 11.14 3.97 -2.29; Al 11.14 10.01 -2.29; Cu 3.02 3.02 -0.98; Cu 3.02 9.07 -0.98; Cu 9.07 3.02 -0.98; Cu 9.07 9.07 -0.98; Cu 0.00 0.00 -0.98; Cu 0.00 6.04 -0.98; Cu 6.05 0.00 -0.98; Cu 6.04 6.05 -0.98; Al 3.95 5.12 0.00; Al 3.95 11.16 0.00; Al 9.99 5.12 0.00; Al 9.99 11.16 0.00; Al 5.12 2.09 0.00; Al 5.12 8.14 0.00; Al 11.16 2.09 0.00; Al 11.16 8.14 0.00; Al 0.93 3.95 0.00; Al 0.92 9.99 0.00; Al 6.97 3.95 0.00; Al 6.97 9.99 0.00; Al 2.10 0.93 0.00; Al 2.10 6.97 0.00; Al 8.14 0.93 0.00; Al 8.14 6.97 0.00"}, "layers": [{"copies": 1, "per_nm²": 0.7, "each_further_copy_eV": {"rev-vdW-DF2": 2.12, "r²SCAN+rVV10": 2.22, "optB88-vdW": 1.91, "RPBE": 2.54, "range": "0.63 eV, 29% of their mean size (0.31 eV without RPBE)", "signs": "agree"}, "in_rev-vdW-DF2": {"copies_by_their_bonds": {"C to 1 Al; N to 1 Al": 1}, "bonds_to_the_slab_Å": {"C–Al": "2.02", "N–Al": "1.94"}, "mean_bader_charge_e": -1.13, "work_function_eV": 4.07, "largest_move_of_a_slab_atom_Å": 0.77, "the_last_copy's_wavenumbers_cm-1": "130 235 268 289 390 1954", "structure_Å": "C -0.37 8.70 1.59; N 0.47 9.53 1.69"}}, {"copies": 4, "per_nm²": 2.7, "each_further_copy_eV": {"rev-vdW-DF2": 2.25, "r²SCAN+rVV10": 2.5, "optB88-vdW": 2.04, "RPBE": 2.64, "range": "0.60 eV, 25% of their mean size (0.46 eV without RPBE)", "signs": "agree"}, "mean_of_all_copies_eV": {"rev-vdW-DF2": 2.22, "r²SCAN+rVV10": 2.43, "optB88-vdW": 2.01, "RPBE": 2.62}, "in_rev-vdW-DF2": {"copies_by_their_bonds": {"C to 1 Al; N to 1 Al": 3, "C to 2 Al; N to 1 Al": 1}, "bonds_to_the_slab_Å": {"C–Al": "2.01 to 2.51", "N–Al": "1.94 to 2.04"}, "to_the_nearest_other_copy_Å": "4.67 to 4.88", "mean_bader_charge_e": -1.11, "work_function_eV": 4.41, "largest_move_of_a_slab_atom_Å": 0.8, "the_last_copy_is_bonded": "C to 1 Al; N to 1 Al", "the_last_copy's_wavenumbers_cm-1": "121 189 286 290 308 1935", "structure_Å": "C 3.38 -0.36 1.53; N 2.54 0.47 1.65; C 8.68 12.47 1.57; N 9.49 11.61 1.66; C 1.47 6.00 1.86; N 1.17 4.89 2.18; C 6.12 7.51 1.87; N 7.26 7.30 2.14"}}, {"copies": 6, "per_nm²": 4.1, "mean_of_all_copies_eV": {"rev-vdW-DF2": 2.2, "r²SCAN+rVV10": 2.49, "optB88-vdW": 1.97, "RPBE": 2.64}, "in_rev-vdW-DF2": {"copies_by_their_bonds": {"C to 1 Al; N to 1 Al": 3, "C to 2 Al; N to 2 Al": 1, "C to 1 Al": 1, "C to 2 Al; N to 1 Al": 1}, "bonds_to_the_slab_Å": {"C–Al": "1.98 to 2.55", "N–Al": "1.91 to 2.02"}, "to_the_nearest_other_copy_Å": "3.27 to 4.19", "mean_bader_charge_e": -1.26, "work_function_eV": 5.13, "largest_move_of_a_slab_atom_Å": 0.96, "the_last_copy_is_bonded": "C to 2 Al; N to 1 Al", "the_last_copy's_wavenumbers_cm-1": "121 201 279 303 321 1936", "structure_Å": "C 12.67 3.00 1.23; N 11.36 2.99 1.25; C 9.37 5.63 1.56; N 8.56 6.48 1.63; C 4.84 4.62 2.21; N 5.27 4.38 3.27; C 3.48 -0.39 1.54; N 2.72 0.50 1.70; C 7.54 12.05 1.90; N 7.36 10.91 2.17; C 1.49 9.12 1.82; N 1.83 8.04 2.17"}}, {"copies": 8, "per_nm²": 5.5, "mean_of_all_copies_eV": {"rev-vdW-DF2": 2.28, "r²SCAN+rVV10": 2.55, "optB88-vdW": 2.07, "RPBE": 2.76}, "in_rev-vdW-DF2": {"copies_by_their_bonds": {"C to 2 Al; N to 1 Al": 5, "C to 1 Al; N to 1 Al": 2, "C to 2 Al; N to 2 Al": 1}, "bonds_to_the_slab_Å": {"C–Al": "1.99 to 2.51", "N–Al": "1.90 to 2.05"}, "to_the_nearest_other_copy_Å": "2.86 to 3.32", "work_function_eV": 4.87, "largest_move_of_a_slab_atom_Å": 0.9, "the_last_copy_is_bonded": "C to 2 Al; N to 1 Al", "the_last_copy's_wavenumbers_cm-1": "138 208 265 290 311 1925", "structure_Å": "C 4.59 6.09 1.87; N 4.84 7.20 2.21; C 12.65 3.00 1.24; N 11.35 3.01 1.27; C 6.21 3.23 1.46; N 5.41 2.44 1.85; C 1.44 9.02 1.72; N 1.72 7.93 2.09; C 7.55 12.03 1.85; N 7.30 10.92 2.20; C 3.44 -0.43 1.54; N 2.64 0.43 1.70; C 8.68 6.39 1.52; N 9.47 5.53 1.69; C 10.67 9.13 1.72; N 10.40 10.23 2.08"}}, {"copies": 10, "per_nm²": 6.8, "mean_of_all_copies_eV": {"rev-vdW-DF2": 2.27, "r²SCAN+rVV10": 2.58, "optB88-vdW": 2.04, "RPBE": 2.83}, "in_rev-vdW-DF2": {"copies_by_their_bonds": {"C to 2 Al; N to 1 Al": 3, "C to 1 Al; N to 1 Al": 2, "C to 2 Al and 1 Cu; N to 2 Al and 1 Cu": 2, "C to 2 Al and 1 Cu; N to 2 Al": 1, "C to 4 Al and 1 Cu; N to 3 Al": 1, "N to 1 Al": 1}, "bonds_to_the_slab_Å": {"C–Al": "1.97 to 2.48", "C–Cu": "2.01 to 2.30", "N–Al": "1.83 to 2.13", "N–Cu": "2.09 to 2.10"}, "to_the_nearest_other_copy_Å": "3.00 to 3.47", "copies_under_a_slab_atom": 1, "work_function_eV": 5.44, "largest_move_of_a_slab_atom_Å": 1.67, "the_last_copy_is_bonded": "C to 1 Al; N to 1 Al", "the_last_copy's_wavenumbers_cm-1": "130 248 275 307 403 1991", "structure_Å": "C 10.41 3.47 2.10; N 10.25 4.62 2.36; C 5.61 10.83 2.13; N 4.56 11.25 2.51; C 11.64 11.58 0.90; N 11.87 12.92 1.14; C 5.87 7.26 2.21; N 6.94 6.87 2.56; C 2.50 0.86 -1.00; N 2.80 0.67 0.47; C 2.43 2.35 4.09; N 1.99 2.02 3.04; C -0.10 7.17 2.26; N 0.99 6.78 2.50; C 2.44 9.50 0.85; N 2.98 8.23 0.78; C 8.52 9.51 0.80; N 9.02 8.22 0.82; C 6.36 3.29 1.47; N 5.47 2.54 1.66"}}, {"copies": 12, "per_nm²": 8.2, "mean_of_all_copies_eV": {"rev-vdW-DF2": 2.4, "r²SCAN+rVV10": 2.67, "optB88-vdW": 2.18, "RPBE": 3.01}, "in_rev-vdW-DF2": {"copies_by_their_bonds": {"C to 2 Al; N to 1 Al": 6, "C to 2 Al and 1 Cu; N to 2 Al and 1 Cu": 2, "C to 1 Al; N to 1 Al": 1, "C to 4 Al and 1 Cu; N to 3 Al": 1, "C to 3 Al and 1 Cu; N to 3 Al": 1, "C to 2 Al and 1 Cu; N to 2 Al": 1}, "bonds_to_the_slab_Å": {"C–Al": "1.93 to 2.50", "C–Cu": "2.04 to 2.16", "N–Al": "1.83 to 2.16", "N–Cu": "2.04 to 2.05"}, "to_the_nearest_other_copy_Å": "2.79 to 3.19", "copies_under_a_slab_atom": 1, "mean_bader_charge_e": -1.83, "work_function_eV": 4.98, "largest_move_of_a_slab_atom_Å": 1.57, "the_last_copy_is_bonded": "C to 2 Al and 1 Cu; N to 2 Al", "the_last_copy's_wavenumbers_cm-1": "246 339 407 642 745 1000", "structure_Å": "C 6.03 7.38 2.33; N 7.11 7.06 2.71; C 6.21 11.00 2.33; N 5.24 11.61 2.65; C 0.36 8.13 1.67; N 1.22 7.60 2.29; C 3.17 9.92 0.91; N 3.43 8.60 0.82; C 7.63 3.33 1.53; N 7.52 2.19 1.82; C 10.52 3.42 2.36; N 10.80 4.52 2.69; C 2.94 1.27 -0.81; N 2.88 0.58 0.54; C 4.80 3.15 1.35; N 4.77 4.23 1.83; C 1.72 3.89 2.30; N 1.96 2.88 2.88; C 10.13 6.75 -0.41; N 9.30 6.10 0.66; C 9.74 9.57 0.79; N 8.44 9.11 0.84; C -0.07 -0.05 0.94; N 0.11 1.34 1.13"}}, {"copies": 14, "per_nm²": 9.6, "mean_of_all_copies_eV": {"rev-vdW-DF2": 2.46, "r²SCAN+rVV10": 2.77, "optB88-vdW": 2.22, "RPBE": 3.0}, "in_rev-vdW-DF2": {"copies_by_their_bonds": {"C to 2 Al; N to 1 Al": 4, "C to 1 Al": 3, "C to 1 Al; N to 1 Al": 3, "C to 2 Al and 1 Cu; N to 2 Al and 1 Cu": 2, "C to 2 Al; N to 2 Al": 1, "C to 4 Al and 1 Cu; N to 3 Al": 1}, "bonds_to_the_slab_Å": {"C–Al": "1.94 to 2.52", "C–Cu": "2.01 to 2.31", "N–Al": "1.84 to 2.05", "N–Cu": "2.02"}, "to_the_nearest_other_copy_Å": "2.84 to 3.02", "work_function_eV": 6.62, "largest_move_of_a_slab_atom_Å": 1.51, "the_last_copy_is_bonded": "C to 1 Al", "the_last_copy's_wavenumbers_cm-1": "45 85 236 286 378 2177", "structure_Å": "C 8.63 2.80 0.76; N 10.02 2.93 0.63; C 9.33 6.95 1.20; N 9.34 5.64 1.10; C 2.53 2.80 0.74; N 3.92 2.87 0.65; C 4.25 6.76 0.21; N 3.31 5.74 0.80; C 7.44 11.72 1.98; N 7.11 10.60 2.17; C 11.03 1.23 2.81; N 10.98 1.26 3.98; C 0.00 4.54 2.32; N 1.12 4.54 2.68; C 3.97 10.17 1.70; N 4.21 9.25 2.39; C 0.48 7.85 2.31; N 1.63 7.63 2.15; C 10.10 10.29 1.91; N 10.08 9.52 2.81; C 1.14 10.81 1.89; N 1.49 11.89 2.20; C 6.46 4.47 2.32; N 5.34 4.34 2.67; C 6.42 7.30 2.95; N 7.25 7.02 3.72; C 5.07 1.09 2.83; N 5.14 0.99 3.99"}}, {"copies": 16, "per_nm²": 10.9, "mean_of_all_copies_eV": {"rev-vdW-DF2": 2.57, "r²SCAN+rVV10": 2.86, "optB88-vdW": 2.34, "RPBE": 3.14}, "in_rev-vdW-DF2": {"copies_by_their_bonds": {"C to 2 Al; N to 1 Al": 4, "C to 1 Al": 3, "C to 1 Al; N to 1 Al": 2, "N to 2 Al": 2, "C to 2 Al and 1 Cu; N to 2 Al and 1 Cu": 2, "C to 2 Al; N to 2 Al": 1, "C to 4 Al; N to 3 Al": 1, "N to 1 Al": 1}, "bonds_to_the_slab_Å": {"C–Al": "1.93 to 2.39", "C–Cu": "2.00", "N–Al": "1.83 to 2.08", "N–Cu": "2.05 to 2.06"}, "to_the_nearest_other_copy_Å": "2.69 to 3.04", "work_function_eV": 6.77, "largest_move_of_a_slab_atom_Å": 1.74, "the_last_copy_is_bonded": "C to 2 Al; N to 1 Al", "the_last_copy's_wavenumbers_cm-1": "174 249 270 307 356 2046", "structure_Å": "C -0.02 7.92 1.88; N 1.11 7.66 1.70; C 0.50 1.64 3.31; N 0.45 1.50 2.11; C 2.58 2.88 0.72; N 3.96 2.98 0.71; C 8.98 6.86 1.23; N 9.26 5.61 1.03; C 4.22 6.81 0.22; N 3.20 5.85 0.80; C 8.68 2.78 0.75; N 10.05 2.94 0.72; C 9.70 1.03 2.96; N 8.96 0.80 3.85; C 3.74 0.80 2.76; N 3.10 0.57 3.71; C 6.47 4.73 2.19; N 5.35 4.74 2.59; C 9.99 10.44 1.91; N 9.83 9.68 2.80; C 0.91 10.53 2.06; N 0.83 10.59 3.22; C 3.86 10.22 1.71; N 3.97 9.24 2.35; C 7.04 7.37 3.82; N 6.18 7.50 3.02; C 6.52 2.08 3.40; N 6.40 1.85 2.23; C 7.30 11.42 1.95; N 6.87 10.34 2.18; C 12.06 4.71 2.29; N 13.18 4.70 2.65"}}, {"copies": 17, "per_nm²": 11.6, "mean_of_all_copies_eV": {"rev-vdW-DF2": 2.65, "r²SCAN+rVV10": 2.94, "optB88-vdW": 2.42, "RPBE": 3.22}, "in_rev-vdW-DF2": {"copies_by_their_bonds": {"N to 2 Al": 5, "N to 1 Al": 4, "C to 2 Al; N to 1 Al": 2, "C to 2 Al and 1 Cu; N to 2 Al and 1 Cu": 2, "C to 1 Al; N to 1 Al": 1, "C to 1 Al": 1, "C to 2 Al and 1 Cu; N to 2 Al": 1, "C to 3 Al and 1 Cu; N to 3 Al": 1}, "bonds_to_the_slab_Å": {"C–Al": "1.94 to 2.54", "C–Cu": "2.00 to 2.17", "N–Al": "1.80 to 2.06", "N–Cu": "2.08 to 2.12"}, "to_the_nearest_other_copy_Å": "2.75 to 3.08", "copies_under_a_slab_atom": 1, "mean_bader_charge_e": -1.33, "work_function_eV": 7.51, "largest_move_of_a_slab_atom_Å": 1.53, "the_last_copy_is_bonded": "C to 3 Al and 1 Cu; N to 3 Al", "the_last_copy's_wavenumbers_cm-1": "280 373 447 464 660 926", "structure_Å": "C 0.79 2.60 3.10; N 0.62 2.73 1.91; C 4.44 10.47 3.17; N 4.38 10.64 2.00; C 3.31 4.74 2.83; N 3.12 4.85 1.64; C 7.25 12.45 1.76; N 7.41 11.28 1.77; C 10.20 -0.21 1.94; N 10.43 0.88 2.31; C 6.58 5.24 3.31; N 7.16 5.56 2.31; C 1.21 8.18 3.96; N 1.74 8.16 2.90; C 0.83 6.63 0.69; N 0.32 5.37 0.84; C 4.59 7.40 2.92; N 4.32 7.54 1.75; C 8.80 3.14 0.84; N 10.15 3.32 0.76; C 10.36 5.06 4.39; N 10.49 5.06 3.21; C 10.66 9.23 3.14; N 10.69 8.92 1.98; C 7.60 8.39 2.49; N 7.44 9.08 3.42; C 9.97 7.11 -0.37; N 9.45 6.36 0.67; C 3.65 1.59 3.30; N 4.13 1.68 2.22; C 1.64 12.00 1.69; N 1.19 10.97 2.09; C 5.52 4.10 -0.49; N 5.99 3.18 0.52"}}, {"copies": 18, "per_nm²": 12.3, "mean_of_all_copies_eV": {"rev-vdW-DF2": 2.67, "r²SCAN+rVV10": 2.96, "optB88-vdW": 2.44, "RPBE": 3.26}, "in_rev-vdW-DF2": {"copies_by_their_bonds": {"N to 2 Al": 5, "C to 1 Al": 3, "N to 1 Al": 3, "C to 2 Al; N to 1 Al": 2, "C to 3 Al and 1 Cu; N to 3 Al": 1, "C to 1 Al; N to 1 Al": 1, "C to 2 Al and 2 Cu; N to 2 Al": 1, "C to 2 Al and 2 Cu; N to 3 Al": 1, "C to 2 Al and 1 Cu; N to 2 Al and 1 Cu": 1}, "bonds_to_the_slab_Å": {"C–Al": "1.94 to 2.40", "C–Cu": "2.03 to 2.32", "N–Al": "1.82 to 2.12", "N–Cu": "2.07"}, "to_the_nearest_other_copy_Å": "2.62 to 3.05", "copies_under_a_slab_atom": 2, "work_function_eV": 7.41, "largest_move_of_a_slab_atom_Å": 1.64, "the_last_copy_is_bonded": "C to 1 Al", "the_last_copy's_wavenumbers_cm-1": "79 118 258 282 379 2166", "structure_Å": "C 8.09 2.11 3.40; N 7.87 2.07 2.21; C 8.44 0.50 -1.05; N 9.09 0.33 0.28; C 10.48 8.15 2.67; N 9.94 8.17 3.70; C 4.69 2.94 2.39; N 4.91 1.80 2.27; C 9.97 7.15 -0.38; N 9.36 6.33 0.51; C 12.00 2.19 2.57; N 11.91 2.38 1.36; C 4.18 6.56 2.88; N 3.89 6.31 1.72; C 5.12 3.94 -0.38; N 6.09 2.80 -0.23; C 1.63 11.41 1.60; N 2.07 12.49 1.81; C 6.68 4.84 3.00; N 7.14 4.81 1.88; C 9.86 4.38 3.88; N 10.05 4.46 2.72; C 1.70 9.17 3.36; N 1.95 8.41 2.49; C 0.55 6.44 0.79; N 0.06 5.19 0.70; C 1.75 3.94 3.18; N 2.26 4.11 2.10; C 7.60 10.28 2.12; N 7.75 11.17 2.89; C 10.99 11.73 3.16; N 10.75 11.23 2.11; C 7.10 7.64 2.42; N 6.66 8.14 3.39; C 4.52 10.66 2.25; N 4.59 10.79 3.41"}}], "denser_layers": "With 19 copies PET-MAD's relaxations left no such layer: two copies came within bonding distance (21 starts); one of the slab's atoms left its site (10 starts); a copy broke up (1 start). DFT didn't try that count. So the last row is where the search ended, and a real layer may saturate before or after it.", "unevenness": "In rev-vdW-DF2 these counts lie above patches of a thinner and a denser layer: 8 (0.33 eV a cell), 12 (0.23 eV a cell), 17 (0.47 eV a cell). Either the copies gather into islands, or the denser layer rebuilds the face, or the cell or the search missed a lower arrangement.", "lower_structures": ["In rev-vdW-DF2, with 16 in the cell, a start in which one of the slab's atoms left its site ended 1.46 eV a cell lower, so that layer is at best metastable.", "In rev-vdW-DF2, with 17 in the cell, a start in which two copies came within bonding distance ended 4.04 eV a cell lower, so that layer is at best metastable.", "In rev-vdW-DF2, with 18 in the cell, a start in which one of the slab's atoms left its site ended 1.47 eV a cell lower, so that layer is at best metastable."], "whether_the_methods_agree_on_further_copies": {"margin_eV": 0.05, "on_each_member's_sign": {"agree": 2, "disagree": 0}, "on_each_pair's_order": {"agree": 1, "disagree": 0}}, "doubts": ["Some of these results are doubtful; see the notes after them."], "notes_on_the_results": {"doubts": ["With 6, 8, 10, 12, 14, 16, 17, 18 in the cell, atoms of the slab move by up to 1.7 Å, which the listed structures don't show. So those energies include a lifting of atoms or a rebuilding of the face, which wasn't searched for itself. They can lie several eV a cell above the lowest, so no further copy's energy is listed between such a row and the next."]}, "run_times": ["a search for a fragment's layers with the learned potential PET-MAD (128 atoms): 4,646 s on 16 vCPUs (AMD EPYC).", "anneals by molecular dynamics, and relaxations with a learned potential, and not DFT, 10 runs (90 to 124 atoms): 83 to 143 s each on one shared H100.", "relaxations with a learned potential, and not DFT, 10 runs (90 to 124 atoms): 1 to 9 s each on one shared H100.", "rev-vdW-DF2 relaxation of a slab in our DFT code, 43 runs (88 to 124 atoms): 45 to 819 s each on 16 vCPUs (AMD EPYC, Intel Xeon).", "rev-vdW-DF2 single point on a slab in our DFT code, with a search for lower electronic states, 12 runs (88 to 124 atoms): 29 to 403 s each on 16 vCPUs (AMD EPYC, Intel Xeon).", "r²SCAN+rVV10 single point on a slab in our DFT code, with a search for lower electronic states, 11 runs (88 to 124 atoms): 112 to 253 s each on 16 vCPUs (AMD EPYC).", "optB88-vdW single point on a slab in our DFT code, with a search for lower electronic states, 11 runs (88 to 124 atoms): 32 to 78 s each on 16 vCPUs (AMD EPYC, Intel Xeon).", "RPBE single point on a slab in our DFT code, with a search for lower electronic states, 11 runs (88 to 124 atoms): 34 to 63 s each on 16 vCPUs (AMD EPYC).", "rev-vdW-DF2 force constants of an adsorbate by finite differences in our DFT code, 10 runs (90 to 124 atoms): 314 to 478 s each on 16 vCPUs (AMD EPYC)."]}